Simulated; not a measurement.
{"formula": "Mg(OH)2", "space_group": "P-3m1", "property": "relaxed structure and ground state", "method": {"name": "PBEsol", "program": "dft", "in_general": "The crystal is relaxed with density functional theory in a plane-wave PAW code, using PBEsol, a GGA functional, with spin. DFT starts from a learned potential's guess (PET-MAD or PET-OMat) where that lies near the starting structure, and from the starting structure too where the guess goes far. A few collinear magnetic orders are tried wherever a moment survives, and the relaxation keeps the starting symmetry unless such an order lowers it. All this is at 0 K, for perfectly ordered crystals, without zero-point energy, spin–orbit coupling, a Hubbard U or long-range dispersion forces."}, "values": {"volume_Å3_per_atom": 7.87, "density_g_per_cm3": 2.46, "formation_energy_eV_per_atom": -1.796, "band_gap_eV": 4.38, "least_direct_gap_eV": 4.38, "magnetic_order": "none"}, "structure": {"cell": {"a": 3.151, "c": 4.579}, "sites": [["Mg", "1a", 0, 0, 0], ["O", "2d", "1/3", "2/3", 0.2267], ["H", "2d", "1/3", "2/3", 0.4395]], "relaxed_in": "PBEsol", "starting_structure": "a measured one from the Crystallography Open Database", "before_relaxation": {"space_group": "P-3m1", "cell": {"a": 3.142, "c": 4.766}, "sites": [["Mg", "1a", 0, 0, 0], ["O", "2d", "1/3", "2/3", 0.2216], ["H", "2d", "1/3", "2/3", 0.4303]]}}, "measured": ["Measured at an unlisted temperature: a = 3.142 Å and c = 4.766 Å (Neues Jahrbuch für Mineralogie. Monatshefte, page 137, 1967; COD 1000054). The relaxed volume is 3.4% smaller. In the measured cell, the relaxed fractional coordinates put every atom within 0.05 Å of its measured place."], "notes_on_the_results": {"notes": ["Relaxed Mg(OH)₂: space group P-3m1, 5 atoms in the primitive cell, 7.87 Å³ per atom, 2.46 g/cm³", "Neighbours: Mg has 6 O at 2.09 Å [MgO₆ octahedron, angles 82 to 98°]. O has 1 H at 0.97 Å and 3 Mg at 2.09 Å. H has 1 O at 0.97 Å, and faces 3 O at 2.38 Å (O–H···O 130°). The shortest Mg–Mg distance is 3.15 Å.", "The strongest bonds, judged by their lengths, form layers, and the shortest contact between those is H–H at 1.90 Å. Between atoms other than H it is O–O at 3.09 Å.", "Formation energy: −1.796 eV per atom, from hcp Mg (space group P6_3/mmc), O₂ molecules and H₂ molecules.", "Magnetism: no moments survive from a start with parallel spins.", "Band gap (PBEsol): 4.38 eV, direct, at Γ."]}, "run_times": {"this_calculation": ["PBEsol single point (5 atoms, 245 k-points, spin-polarised): 1 s on 4 vCPUs (Intel Xeon).", "PBEsol relaxation, 2 runs (5 atoms): 3 s (1,176 k-points, 2 steps) and 6 s (245 k-points, 9 steps) on 4 vCPUs (Intel Xeon).", "PBEsol single point with band energies, 2 runs (5 atoms, 245 k-points): 1 s (bands at 4 k-points) and 2 s (bands at 192 k-points) on 4 vCPUs (Intel Xeon).", "Together these used 52 vCPU-seconds."]}}